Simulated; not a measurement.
{"formula": "BaMg2Ag2Sn2", "space_group": "R-3m", "property": "Bader charges", "method": {"name": "r²SCAN, with Bader's analysis of the density", "program": "our DFT code", "known_error": "In our tests on over 100 crystals, our DFT code's and VASP's mean charges of an element differed by 0.01 e in the median, and by about 0.3 e at most, in perchlorates, where our DFT code's match a calculation with all the electrons."}, "notes": ["A Bader charge is not an oxidation state: in a salt it's usually smaller, and in an alloy it also counts how the atoms share the space.", "Our own script averages the atoms' charges, and gives any maximum of the density on a bond between two like atoms of a non-metal or metalloid to those atoms.", "Electrons between the atoms, as in an electride, count as an atom's unless the density has a maximum there.", "The values leave out spin–orbit coupling."], "structure": {"cell": {"a": 4.763, "c": 27.436}, "sites": [["Ba", "3a", 0, 0, 0], ["Mg", "6c", 0, 0, 0.1383], ["Ag", "6c", 0, 0, 0.4419], ["Sn", "6c", 0, 0, 0.2484]], "relaxed_in": "r²SCAN", "starting_structure": "a calculated one from the Alexandria database"}, "values": {"mean_charges_e": {"Ba": 1.27, "Mg": 1.53, "Ag": -0.88, "Sn": -1.28}, "mean_basin_volumes_Å3": {"Ba": 30.6, "Mg": 7.1, "Ag": 28.0, "Sn": 39.4}}, "ground_state": {"method": "r²SCAN", "program": "our DFT code", "energy_above_hull_meV_per_atom": 11, "magnetic_order": "none"}, "run_times": {"this_property": ["Our DFT code, r²SCAN single point with Bader charges (7 atoms, 578 k-points): 19 s on 4 vCPUs (AMD EPYC)."]}}